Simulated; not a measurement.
{"film": "amorphous In–Zn oxide (In:Zn = 1:3)", "defect": "one added O", "series": "Added O atoms in amorphous In–Zn oxide (In:Zn = 1:3), from site to site", "method": "Plane-wave PAW DFT in our DFT code, at the one k-point (¼, ¼, ¼) and at the film's own fixed lattice. r²SCAN found the structures, with the middle of a smooth cutoff at 330 eV in the searches and then at 540 eV. HSE06, DD-PBE0 and HISS are single points at those structures, at 510 eV. DD-PBE0 has 1/ε∞ = 0.252 of exact exchange, by the film's calculated ε∞, and HISS is a double range-separated hybrid. An even number of electrons was relaxed without spin, and then tested for a lower magnetic state in r²SCAN, but in the hybrids only at a peroxide's saddles with a narrow gap. \"HSE06, relaxed\" is no single point, but has each structure converged again in HSE06. At each charge DFT relaxed starting structures about the site. Where a first round of those gave a form of the wanted sort, with an even number of electrons, a learned potential proposed more. The lowest form of that sort was taken, which needn't be the lowest in the cell. Where hops were searched, it then settled, step by step, into any lower minimum that it reaches with its charge kept, either over less than 0.2 eV or, if that minimum is no hop away, by a way no higher than its lowest hop. The film wasn't annealed about it. At −2 the added O is an oxide ion like the rest, and is taken to be the one that is left over when all O are matched to the perfect film's sites by the least movement. At 0 two O are bonded, as a peroxide. The first starts lay within about 3.5 Å of the chosen O, and were followed wherever they relaxed to. The charge −1, which has one hole within 4.2 Å of the added O, was searched from their forms. A single hole counts as trapped if two atoms have at least 0.45 of its spin in r²SCAN, by Hirshfeld's moments. r²SCAN tends to spread a hole, and to distort the film too little about it. It may find none where a hybrid would, and the hybrids' single points may bind one too weakly. That, or a missed form, would make the correlation energy U too low. So a hole was also relaxed in HSE06 directly, with the metals pushed back from one O near the defect, and the spin set there. It began from r²SCAN's lowest minimum, or from the form with no hole, and r²SCAN's starts may include its result. In \"HSE06, relaxed\", levels and comparisons between sites take the lower of the two forms, unless that hole went over 4.2 Å away. Where it's over 0.1 eV the lower, those comparisons leave out the other methods' values that involve this charge, as a film's means always do. They leave out those values in every method where HSE06's hole didn't stay at the defect, and r²SCAN's lies over 0.2 eV above one that spread or went elsewhere. A formation energy has the Fermi level at the same method's conduction edge, counts O from ½O₂ at rest, and has Kumagai and Oba's correction for a charge's images. A level (q/q′) is the Fermi level at which those charges' lowest forms tie. Unless they say otherwise, levels are counted from the same method's conduction edge in the perfect cell, with its atoms at rest, so a positive one is in the band. The valence edge is that cell's highest filled level, and a level under it means that the holes would rather be in the band. Two charges' forms may lie at different places, and what is calculated from both then includes the energy of that move. The edges are from a 2×2×2 mesh through Γ. Electrons that spread over more than a quarter of the atoms are the band's, and give no value. Atoms' charges and spins, lengths and harmonic wavenumbers are r²SCAN's, the last with all but the defect's own atoms held. A free energy adds the ideal gases, those atoms' modes and an O₂'s spin states, less the chosen O's three modes for each O of the film that those atoms include or replace, and no other change in the film's vibrations or edges. To see whether the glass itself had relaxed, each of r²SCAN's forms was undone and relaxed, which can miss a gain. A form one hop away wasn't, and may include one. It's the end of a hop that was recorded, and others may end lower. In, Ga and Zn count as bonded to O, F or N within 2.65, 2.35 and 2.5 Å, and to Cl within 0.35 more. Two anions are bonded within 2.1 Å, or 2.3 with Cl. A metal's count of O leaves out an added O₂. Its bond to O is broken or made if it passes that length by 0.15 Å on both sides. Coordinates are in Å from the middle of the defect's anions, or from the O that has most of a lone hole, as are a form's distances to the chosen site and to other forms. The film's change leaves out any atom that is added or taken out, with its bonds.", "film's_making": "The film is modelled by 7 cubic, periodic and stoichiometric cells of 153 atoms, with no surface and no hydrogen of their own. A learned potential cooled each from a melt, at 30 K/ps from 1,900 to 700 K, at no pressure. Most compositions were cooled more slowly, but those like this one then tend to crystallise. 3 more of this film's cells were dropped for beginning to crystallise. r²SCAN relaxed the cells to zero pressure, though a cube keeps a shear stress of about 1 GPa, and aged them: it put a vacancy (neutral, and +2) or a proton at each O, or a hydride beside each metal atom, relaxed, undid that and relaxed again, and kept any form that was over 0.04 eV lower with no O–O or metal–metal bond. A wider search can still find lower ones. A sputtered or ALD film isn't made so, and its structure may differ.", "known_errors": "At 30 sites of ten such defects in three compositions, r²SCAN's search was repeated with up to twice the starts and other random shakes. Of their 55 forms, 51 kept their energy within 0.05 eV. The other four differed by 0.3 to 0.5 eV (20 to 35% of r²SCAN's mean gap), two each way, so a search can miss a lower form. In cells four times as large, relaxed again in r²SCAN at the lower cutoff and with no new search, 55 formation energies moved by 0.13 eV, and 39 levels by 0.12 (root mean squares; both about 9% of that gap). Those of charged added O, of two holes and of two trapped electrons moved by up to 0.5. At the same structures, 16 r²SCAN levels differed in VASP by 0.04 eV, and 47 formation energies by 0.08 (root mean squares; 3 and 6% of that gap). From each method's conduction edge, 27 two-electron levels of added O, and of N, F or Cl in an O's place, lay on average 0.60 eV higher in r²SCAN than in the RPA with G₀W₀'s edge, and 0.42 higher in HSE06 (20 and 14% of G₀W₀'s gap). DD-PBE0's and HISS's differed from the RPA's by 2 and 4% of it (root mean squares).", "lab_check": "No energy or level of this defect in an amorphous film was compared with a measurement, so those and their trends with composition are unchecked. We found no sound measured energy of a peroxide of In, Ga or Zn. In crystals, the enthalpies of making Li₂O₂, SrO₂ and BaO₂ from their metals' oxides and O₂ were compared with measured ones, at 298 K and with r²SCAN's harmonic modes. HSE06's were too high by 0.29 eV for each added O (a root mean square; 49% of their size), which misses our bar of 0.2 eV, DD-PBE0's by 49%, HISS's by 41% and r²SCAN's by 27%. HSE06's changes between metals were off by 17% of the measured changes, within our bar of 50%. HSE06's gap of amorphous InGaZnO₄ is 21% under measured ones, and DD-PBE0's and HISS's are 8 to 9% over.", "cell": {"atoms": "In18 Zn54 O81", "side_Å": 12.35, "film's_density_g/cm³": 6.03}, "site": "cell 1, site 89, an O that was chosen at random, apart from its cell's others", "cell's_gap_eV": {"r²SCAN": 0.95, "HSE06": 2.07, "DD-PBE0": 2.78, "HISS": 2.97, "HSE06, relaxed": 2.12}, "calculated_static_permittivity_in_the_correction": 13.3, "charges": [{"charge": "0", "starting_structures": "60", "it_is": "a peroxide ion", "bonds": ["O–O at 1.475 Å"], "its_anions": [{"atom": "O", "its_metals_(and_how_many_O_each_has)": "Zn at 1.94 Å (4 O), Zn at 2.08 Å (5 O), Zn at 2.15 Å (4 O)", "Bader_charge_e": -0.73}, {"atom": "O", "its_metals_(and_how_many_O_each_has)": "Zn at 1.99 Å (4 O), Zn at 2.14 Å (5 O), Zn at 2.29 Å (5 O)", "Bader_charge_e": -0.7}], "from_the_chosen_site_Å": 3.37, "film's_change": {"furthest_move": "O by 0.95 Å", "move_over_0.5_Å": "1 O and 1 Zn", "bonds_broken": "3 Zn–O", "bonds_made": "2 Zn–O"}, "atoms_within_3.5_Å_xyz": "O -0.44 -0.03 -0.59; O 0.44 0.03 0.59; Zn -2.25 -0.65 -0.27; Zn 0.62 -1.22 -1.92; Zn 0.65 2.07 1.22; Zn 0.27 -0.82 2.38; Zn -1.48 1.80 -1.02; O 2.03 0.05 -1.57; Zn 2.65 -0.49 0.26; O -1.30 2.31 0.83; Zn 1.25 1.81 -2.05; O 2.27 -0.65 2.23; O -0.01 1.06 3.10; O -2.98 -0.17 1.44; O 1.61 2.88 -0.45; O -2.91 0.67 -1.64; O 0.39 -3.10 -1.41", "its_own_atoms'_wavenumbers_cm⁻¹": [878, 521, 415, 337, 301, 285], "formation_energy_eV": {"r²SCAN": 0.64, "HSE06": 0.81, "DD-PBE0": 0.8, "HISS": 0.68, "HSE06, relaxed": 0.79}, "to_add_for_a_free_energy_eV": {"against": "0.2 bar of O₂"}}, {"charge": "−1", "starting_structures": "17, of which 8 trapped their charge on other atoms and 6 spread the hole over many atoms", "its_anions": [{"atom": "O", "its_metals_(and_how_many_O_each_has)": "Zn at 1.92 Å (4 O), Zn at 1.98 Å (5 O), Zn at 2.15 Å (5 O), Zn at 2.48 Å (5 O)", "Bader_charge_e": -1.08, "spin": 0.36}], "atoms_with_at_least_0.1_of_the_hole's_spin": [{"atom": "O", "its_metals_(and_how_many_O_each_has)": "Zn at 1.92 Å (4 O), Zn at 1.98 Å (5 O), Zn at 2.15 Å (5 O), Zn at 2.48 Å (5 O)", "Bader_charge_e": -1.08, "spin": 0.36, "is_the_defect's_own_atom": true}, {"atom": "O", "its_metals_(and_how_many_O_each_has)": "Zn at 1.94 Å (5 O), Zn at 1.97 Å (4 O), Zn at 2.00 Å (5 O), In at 2.20 Å (6 O)", "Bader_charge_e": -1.21, "spin": 0.14, "from_the_first_Å": 2.63, "is_the_defect's_own_atom": false}, {"atom": "Zn", "Bader_charge_e": 1.36, "spin": 0.1, "from_the_first_Å": 1.98, "is_the_defect's_own_atom": false}, {"atom": "O", "its_metals_(and_how_many_O_each_has)": "Zn at 2.01 Å (5 O), Zn at 2.02 Å (4 O), Zn at 2.04 Å (4 O), Zn at 2.06 Å (4 O)", "Bader_charge_e": -1.24, "spin": 0.1, "from_the_first_Å": 2.61, "is_the_defect's_own_atom": false}], "from_the_chosen_site_Å": 4.11, "film's_change": {"furthest_move": "O by 1.28 Å", "move_over_0.5_Å": "5 O and 6 Zn", "bonds_broken": "1 In–O and 9 Zn–O", "bonds_made": "2 In–O and 7 Zn–O"}, "atoms_within_3.5_Å_xyz": "O 0.00 0.00 0.00; Zn -1.55 -0.95 0.61; Zn -0.46 1.76 -0.77; Zn 0.22 -0.71 -2.02; Zn 0.96 -0.94 2.08; O -0.13 -2.34 1.14; O -1.14 0.73 -2.25; O 1.39 2.42 -0.50; Zn -1.15 1.14 2.33; O -1.22 2.46 0.92; O 0.76 0.88 2.77; O 2.20 -0.35 -2.03; Zn 1.82 2.02 1.41; Zn 1.21 -2.95 -0.24; O -0.18 -2.72 -1.75; O 2.82 -0.68 1.48; O -2.87 -1.42 -0.67; O -2.28 -0.42 2.36; Zn 3.34 -0.55 -0.37", "formation_energy_eV": {"r²SCAN": 0.55, "HSE06": 1.02, "DD-PBE0": 0.72, "HISS": 0.65, "HSE06, relaxed": 0.94}, "of_which_the_images'_correction_in_r²SCAN_eV": 0.06, "the_hole_as_it_relaxed_in_HSE06_directly,_with_that_method's_lengths_and_spins": {"its_anions": [{"atom": "O", "its_metals_(and_how_many_O_each_has)": "Zn at 1.95 Å (4 O), Zn at 2.19 Å (5 O), Zn at 2.24 Å (5 O), Zn at 2.30 Å (5 O)", "spin": 0.59}], "atoms_with_at_least_0.1_of_the_hole's_spin": [{"atom": "O", "its_metals_(and_how_many_O_each_has)": "Zn at 1.95 Å (4 O), Zn at 2.19 Å (5 O), Zn at 2.24 Å (5 O), Zn at 2.30 Å (5 O)", "spin": 0.59, "is_the_defect's_own_atom": true}, {"atom": "O", "its_metals_(and_how_many_O_each_has)": "Zn at 2.03 Å (4 O), Zn at 2.05 Å (5 O), Zn at 2.06 Å (4 O), Zn at 2.13 Å (4 O)", "spin": 0.24, "from_the_first_Å": 2.38, "is_the_defect's_own_atom": false}], "from_the_chosen_site_Å": 4.34, "from_the_other_charges'_forms_Å": {"0": 3.4, "−2": 0.2}, "film's_change": {"furthest_move": "O by 1.24 Å", "move_over_0.5_Å": "6 O and 6 Zn", "bonds_broken": "2 In–O and 10 Zn–O", "bonds_made": "3 In–O and 7 Zn–O"}, "formation_energy_eV": {"HSE06, relaxed": 0.93}}}, {"charge": "−2", "starting_structures": "48", "it_is": "an oxide ion", "its_anions": [{"atom": "O", "its_metals_(and_how_many_O_each_has)": "Zn at 1.92 Å (4 O), Zn at 1.97 Å (4 O), Zn at 2.01 Å (4 O), Zn at 2.40 Å (5 O)", "Bader_charge_e": -1.28}], "from_the_chosen_site_Å": 4.56, "film's_change": {"furthest_move": "O by 1.21 Å", "move_over_0.5_Å": "7 O and 8 Zn", "bonds_broken": "2 In–O and 11 Zn–O", "bonds_made": "4 In–O and 6 Zn–O"}, "atoms_within_3.5_Å_xyz": "O 0.00 0.00 0.00; Zn -1.68 -0.80 0.46; Zn 0.90 -0.42 1.69; Zn -0.43 1.79 -0.79; Zn 0.07 -0.44 -2.36; O -0.78 -2.62 0.48; Zn -1.28 1.43 2.09; Zn 0.94 -2.64 -0.57; O -1.23 1.03 -2.39; O 0.65 1.35 2.55; O 2.80 -0.30 1.21; O 2.02 -0.02 -2.32; O 1.27 2.73 -0.72; O -1.33 2.74 0.68; O -2.45 -0.09 2.10; O -0.33 -2.39 -2.17; Zn 1.75 2.46 1.19; Zn 3.19 -0.23 -0.68; O -3.06 -1.15 -0.85", "its_own_atoms'_wavenumbers_cm⁻¹": [506, 469, 267], "formation_energy_eV": {"r²SCAN": -0.15, "HSE06": -0.29, "DD-PBE0": -0.93, "HISS": -1.27, "HSE06, relaxed": -0.36}, "of_which_the_images'_correction_in_r²SCAN_eV": 0.31, "to_add_for_a_free_energy_eV": {"against": "0.2 bar of O₂"}}], "between_the_charges'_forms_in_r²SCAN_Å": {"0 and −1": 3.2, "0 and −2": 3.5, "−1 and −2": 0.5}, "levels_from_the_conduction_edge_eV": {"(0/−2)": {"r²SCAN": -0.39, "HSE06": -0.55, "DD-PBE0": -0.86, "HISS": -0.98, "HSE06, relaxed": -0.58}, "(0/−1)": {"r²SCAN": -0.09, "HSE06": 0.21, "DD-PBE0": -0.08, "HISS": -0.04, "HSE06, relaxed": 0.14}, "(−1/−2)": {"r²SCAN": -0.69, "HSE06": -1.32, "DD-PBE0": -1.65, "HISS": -1.92, "HSE06, relaxed": -1.29}}, "those_levels_over_the_valence_edge_eV": {"(0/−2)": {"r²SCAN": 0.56, "HSE06": 1.52, "DD-PBE0": 1.91, "HISS": 1.99, "HSE06, relaxed": 1.55}, "(0/−1)": {"r²SCAN": 0.86, "HSE06": 2.28, "DD-PBE0": 2.69, "HISS": 2.93, "HSE06, relaxed": 2.26}, "(−1/−2)": {"r²SCAN": 0.26, "HSE06": 0.75, "DD-PBE0": 1.13, "HISS": 1.05, "HSE06, relaxed": 0.83}}, "correlation_energy_U,_the_second_electron's_level_less_the_first's_eV": {"r²SCAN": -0.6, "HSE06": -1.53, "DD-PBE0": -1.57, "HISS": -1.88, "HSE06, relaxed": -1.42}, "stablest_of_these_charges_at_the_conduction_edge,_before_any_hop": {"r²SCAN": "−2", "HSE06": "−2", "DD-PBE0": "−2", "HISS": "−2", "HSE06, relaxed": "−2"}, "those_methods_agree_on_it": true, "notes": ["At charge −2, this is the form into which it settled while its hops were searched, 0.04 eV under the first search's lowest in r²SCAN.", "At charge −1, the film doesn't go back once the defect is undone, but in r²SCAN stays 0.49 eV over where it began.", "At charge −2, the film doesn't go back once the defect is undone, but in r²SCAN stays 0.49 eV over where it began.", "At charge −1, r²SCAN's search also reached a form that is 0.12 eV lower, but isn't counted, as it traps its charge on other atoms."], "note_on_the_runs": "A run of rough relaxations has up to four, with the time of all and the steps of the longest.", "run_times": ["rough r²SCAN relaxations of a search, in our DFT code, 57 runs (153 to 154 atoms): 53 to 1,496 s each on 4 vCPUs (AMD EPYC, AMD EPYC 9755, Intel Xeon).", "relaxations with a learned potential, and not DFT, 2 runs (154 atoms): 5 to 8 s each on one shared H100.", "r²SCAN relaxation and single point, in our DFT code, 12 runs (153 to 154 atoms): 134 to 576 s each on 8 vCPUs (AMD EPYC, AMD EPYC 9755, Intel Xeon).", "single points in HSE06, DD-PBE0, HISS, with the search for lower states, in our DFT code, 5 runs (154 atoms): 49 to 124 s each on one H100.", "HSE06 relaxation and single point, in our DFT code, 7 runs (154 atoms): 27 to 64 s each on one H100.", "r²SCAN force constants by finite differences, in our DFT code, 4 runs (153 to 154 atoms): 183 to 610 s each on 8 vCPUs (AMD EPYC, Intel Xeon).", "the molecule O₂ in each method, in our DFT code (2 atoms): 72 s on one H200.", "single points in HSE06, DD-PBE0, HISS, with the search for lower states, in our DFT code (154 atoms): 879 s on 16 vCPUs (Intel Xeon).", "HSE06 relaxation and single point, in our DFT code (154 atoms): 715 s on 16 vCPUs (Intel Xeon).", "rough r²SCAN relaxations of a search, in our DFT code (153 atoms): 41 s on 8 vCPUs (AMD EPYC).", "r²SCAN relaxation and single point, in our DFT code (153 atoms): 15 s on one H200.", "single points in HSE06, DD-PBE0, HISS, with the search for lower states, in our DFT code (153 atoms): 46 s on one H200.", "HSE06 relaxation and single point, in our DFT code (153 atoms): 18 s on one H200.", "single points in r²SCAN, HSE06, DD-PBE0, HISS, with the search for lower states, in our DFT code (153 atoms): 107 s on one H200.", "single points in HSE06, with the search for lower states, in our DFT code (153 atoms): 33 s on one H200."]}